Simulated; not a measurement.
{"formula": "Pb2CrF7", "space_group": "P2_1/c", "property": "surface energy and band edges", "of": {"face": "(0 1 1)", "termination": "F, with F at 0.77 Å, F at 1.26 Å, Cr at 1.67 Å, F at 1.93 Å, Pb at 2.11 Å and F at 2.44 Å beneath it as cut"}, "method": {"name": "r²SCAN+U (U = 1 eV on Cr) on a slab, with HSE06 for the band edges that are marked so", "program": "dft", "known_error": "Magnets with a gap are untested, and on ten faces of other crystals ionisation energies were on average 0.8 eV too low in r²SCAN and 0.4 eV off in HSE06, and up to 1.7 and 1.1 too low. No slab in those tests had a U."}, "notes": ["The slab was started in the crystal's magnetic order, and no other was tried at the face.", "The band edges are the crystal's own, and leave out the face's states in the gap.", "The moments are sizes, for each element's outermost atoms, however deep those lie. Each is within a sphere whose radius is about 0.4 of its atom's shortest bond, so a change in that bond at the face changes the value by that alone.", "The cut isn't flat, but goes round some atoms.", "With a U, the d or f electrons at a face may have several states, and no other was sought.", "The slab is bare and stoichiometric. A learned potential (PET-OMat) chose its cut and starting positions, from which r²SCAN+U relaxed it, with its middle held. A reconstruction may have been missed.", "The remaining notes are on the crystal's structure and ground state.", "In our tests on five chlorides and bromides, the gap in r²SCAN with a U was up to 1.5 eV too narrow. We have tested no fluoride, whose gap may be several eV too narrow.", "With spin–orbit coupling a gap in r²SCAN+U is usually too narrow, so it needn't be nearer the real one than the gap without.", "r²SCAN+U can choose the wrong magnetic order, or give one to a crystal that really has none."], "caution": "Some of these results are doubtful; see the notes after them.", "values": {"surface_energy_J_per_m2": 0.44, "ionisation_energy_eV": 7.27, "electron_affinity_eV": 3.66, "ionisation_energy_hse06_eV": 8.25, "electron_affinity_hse06_eV": 3.18, "gap_at_face_eV": 2.9, "filled_surface_states_above_valence_top_eV": 0.71, "tensile_surface_stress_averaged_over_directions_N_per_m": -0.1, "outer_atoms_move_out_from_slab_middle_A": {"F": -0.32}, "moment_within_spheres_of_topmost_atoms_μB": {"Cr": 2.3}, "their_moment_within_spheres_in_the_crystal_μB": {"Cr": 2.39}}, "structure": {"cell": {"a": 5.47, "b": 11.262, "c": 9.47, "beta": 91.2}, "sites": [["Pb", "4e", 0.2181, 0.1896, 0.0558], ["Pb", "4e", 0.241, 0.5606, 0.1376], ["Cr", "4e", 0.3008, 0.6329, 0.7055], ["F", "4e", 0.04, 0.7403, 0.7566], ["F", "4e", 0.0862, 0.0022, 0.1964], ["F", "4e", 0.1178, 0.1125, 0.505], ["F", "4e", 0.2103, 0.674, 0.5161], ["F", "4e", 0.4029, 0.5952, 0.8948], ["F", "4e", 0.4421, 0.0352, 0.8565], ["F", "4e", 0.471, 0.2368, 0.288]], "relaxed_in": "r²SCAN+U (U = 1 eV on Cr)", "starting_structure": "a measured one from the Crystallography Open Database", "slab": {"atoms": 120, "thickness_A": 21.7, "surface_cell": {"a": 5.47, "b": 14.71, "gamma": 90.8}}}, "ground_state": {"method": "r²SCAN+U", "program": "dft", "energy_above_hull_meV_per_atom": 0, "magnetic_order": "ferromagnetic", "kind_of_order_is_decided_in_this_method": false}, "notes_on_the_results": {"notes": ["The gap at the face isn't converged with thickness: a thinner slab's is at most 2.47 eV.", "The cut breaks 9.9 Pb–F (2.43 to 2.75 Å) bonds per nm², besides 2.5 Pb–F (2.86 Å) contacts, for the two new faces together.", "The values leave out spin–orbit coupling, which takes the crystal's gap from 3.61 to 3.41 eV, and can move both band edges.", "The remaining notes are on the crystal's structure and ground state.", "The magnetic order is undecided, since the lowest states are too close to rank with confidence.", "The gap depends on the order: in r²SCAN+U and on the same k-points, another state, with opposed spins and no net moment, has a gap that is 0.18 eV wider.", "The ground state's band edges weren't searched for again with spin–orbit coupling, so its gap with that may be too wide."]}, "run_times": {"this_property": ["The learned potential PET-OMat, first guess at the structure, which DFT may not use (40 atoms): 11 s on 4 vCPUs (AMD EPYC).", "The learned potential PET-OMat, screening and relaxations of candidate slabs, 4 runs: from 2.8 min (at most 96 atoms, 1 face) to 17 min (at most 200 atoms, 12 faces) on 16 vCPUs (AMD EPYC), summing to 28 min.", "r²SCAN+U relaxation in a fixed cell, 7 runs (spin-polarised, cell with vacuum): from 2.0 min (80 atoms, 6 k-points, 6 steps) to 9.5 min (200 atoms, 4 k-points, 7 steps) on 16 vCPUs (Intel Xeon), summing to 34 min.", "r²SCAN+U single point, 12 runs (spin-polarised): from 19 s (40 atoms, 28 k-points) to 5.0 min (200 atoms, 4 k-points, cell with vacuum) on 16 vCPUs, summing to 21 min.", "r²SCAN+U single point with band energies, 5 runs (spin-polarised): from 18 s (40 atoms, 16 k-points, bands at 1 k-point) to 22 min (200 atoms, 4 k-points, bands at 12 k-points, cell with vacuum) on 16 vCPUs (Intel Xeon), summing to 42 min.", "HSE06 single point, 3 runs (spin-polarised): from 1.8 min (40 atoms, 8 k-points) to 17 min (120 atoms, 2 k-points, cell with vacuum) on 16 vCPUs (Intel Xeon), summing to 28 min.", "Together these used 41 vCPU-hours.", "These runs were for 4 cuts of its faces together."]}}